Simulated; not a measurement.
{"formula": "CaYRh2", "space_group": "P4/mmm", "property": "plasma frequency and Fermi velocity", "method": {"name": "r²SCAN", "program": "The DFT code and BoltzTraP2 26.3.1", "known_error": "In our tests on 28 metals, its plasma frequencies missed the measured ones by 13% in the median and were mostly too high, most of all in the magnets Fe and FeSn, at 1.7 and 2.6 times the measured."}, "notes": ["BoltzTraP2 interpolated the bands from 1470 irreducible k-points. The sums over the Fermi surface are at 300 K, without spin–orbit coupling. The plasma frequency is Drude's, unscreened. All electrons are taken to have one mean free path λ, which isn't calculated. Correlations that make electrons heavier are left out."], "caution": "The crystal's structure or ground state is in some doubt; see the notes after the results.", "values": {"plasma_frequency_eV": 5.73, "rms_fermi_velocity_1e5_m_per_s": 8.41, "resistivity_times_mean_free_path_1e-16_ohm_m2": 12.8, "lowest_plasma_frequency_eV": 5.59, "highest_plasma_frequency_eV": 5.8, "resistivity_times_mean_free_path_along_best_axis_1e-16_ohm_m2": 12.5, "resistivity_times_mean_free_path_along_worst_axis_1e-16_ohm_m2": 13.6}, "structure": {"cell": {"a": 3.403, "c": 6.859}, "sites": [["Ca", "1a", 0, 0, 0], ["Y", "1b", 0, 0, 0.5], ["Rh", "2h", 0.5, 0.5, 0.2653]], "relaxed_in": "r²SCAN", "starting_structure": "a calculated one from the Alexandria database"}, "ground_state": {"method": "r²SCAN", "program": "dft", "energy_above_hull_meV_per_atom": 18, "magnetic_order": "none"}, "notes_on_the_results": {"notes": ["The plasma frequency is 5.80 eV in the ab plane and 5.59 along c, with a root mean square of 5.73. On their own k-mesh, these sums have 0.35 states per eV and atom at the Fermi level.", "The resistivity times λ is 12.5 × 10⁻¹⁶ Ω m² in the ab plane and 13.6 along c, with a harmonic mean of 12.8.", "The remaining notes are on the crystal's structure and ground state.", "Learned potentials relaxed some other structures of this formula and put them higher, and DFT didn't calculate them, so one may still be lower."]}, "run_times": {"this_property": ["r²SCAN single point with band energies, 6 runs (4 atoms, 512 k-points): from 11 s (bands at 105 k-points) to 19 s (bands at 594 k-points) on 4 vCPUs (AMD EPYC), summing to 92 s.", "r²SCAN single point with band energies (4 atoms, 512 k-points, bands at 1,470 k-points): 17 s on 16 vCPUs (AMD EPYC).", "BoltzTraP2, band interpolation and Boltzmann transport, 4 runs (4 atoms): from 9 s (5 bands, 105 irreducible k-points) to 29 s (6 bands, 1,470 irreducible k-points) on 4 vCPUs (AMD EPYC), summing to 64 s.", "Together these used 15 vCPU-minutes."]}}